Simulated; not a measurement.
{"formula": "Ag2HgSnSe2S2", "space_group": "Fmm2", "property": "electronic permittivity and Born charges", "method": {"name": "HSE06 perturbation theory, with the ions held, on the structure from r²SCAN+rVV10", "program": "dft", "known_error": "In our tests of HSE06 on 19 crystals without moments, the electronic permittivity was typically 2% from the measured one, and at worst 35% too low."}, "notes": ["HSE06, or a U, can also open a gap in a crystal that is really a metal, and an insulator's response then doesn't apply to it.", "The structure's stability wasn't tested in HSE06.", "The remaining notes are on the crystal's structure and ground state.", "The ground state's two gaps alone don't show whether spin–orbit coupling has inverted the bands.", "r²SCAN+rVV10 puts Cu's and Ag's filled d levels too high, so such a compound's gap is typically 0.6 to 1.1 eV too narrow, and can close."], "caution": "Some of these results are doubtful; see the notes after them.", "structure": {"cell": {"a": 8.166, "b": 8.421, "c": 12.063}, "sites": [["Ag", "8b", 0.25, 0.25, 0], ["Hg", "4a", 0, 0, 0.2337], ["Sn", "4a", 0, 0, 0.734], ["Se", "8c", 0, 0.2415, 0.8607], ["S", "8d", 0.2375, 0, 0.6119]], "relaxed_in": "r²SCAN+rVV10", "starting_structure": "a calculated one from the Open Quantum Materials Database"}, "values": {"electronic_permittivity": null, "refractive_index": null, "principal_refractive_indices": null, "birefringence": null, "reflectance_below_the_gap": null, "electronic_polarisability_Å3_per_formula_unit": null, "electronic_permittivity_tensor": null, "born_charges_e": null}, "ground_state": {"method": "r²SCAN+rVV10", "program": "dft", "energy_above_hull_meV_per_atom": 33, "magnetic_order": "none"}, "notes_on_the_results": {"notes": ["The numbers that follow are only as calculated, and are too unsure to count as results. The response to a field didn't converge with the k-points of our usual mesh, and no finer one was run.", "Electronic permittivity ε∞, with the ions held: 7.04 along a, 7.83 along b and 7.17 along c, with a mean of 7.35. Well below the gap and above the vibrations, the mean gives a refractive index of 2.711, and the birefringence is 0.145.", "Born charges in e, as means over directions: Ag +1.26, Hg +2.80 (principal values +2.11, +3.04 and +3.26), Sn +3.03 (principal values +2.54, +3.21 and +3.34), Se −1.90 (principal values −2.88, −1.65 and −1.17), S −2.28 (principal values −3.18, −2.04 and −1.62).", "The crystal has no gap in r²SCAN+rVV10, and a separate run found one of 0.59 eV in HSE06. Band gap in HSE06, with spin–orbit coupling: 0.57 eV, against 0.59 eV without it.", "Where the gap without exact exchange is narrow or closed, as it is here, HSE06's electronic permittivity can be far off."]}, "run_times": {"this_property": ["HSE06 single point (8 atoms, 45 k-points): 16 s on 16 vCPUs (AMD EPYC).", "HSE06 DFPT permittivity and Born charges with their ground state (8 atoms, 45 k-points): 14 min on 16 vCPUs (AMD EPYC).", "Together these used 3.8 vCPU-hours."]}}